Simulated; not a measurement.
{"series": "The residual resistivity of Rh (fcc) with In on sites of Rh", "what_changes": "their number", "about": "These values are gathered from the members' own records, and the series may have further members that aren't given here. A pair of members is compared in the methods that have both. The methods disagree on it if two put it in opposite orders, each by more than any stated margin, and it's otherwise too close to tell if one is within that margin. Signs are counted likewise. A percentage is null where the mean size is within the margin. Agreement between methods doesn't show that they're right.", "quantities": [{"quantity": "the residual resistivity, in µΩ·cm", "methods_and_checks": ["The Kubo–Greenwood formula on plane-wave DFT in VASP, with our own extrapolation from an added scattering rate η to none, in three random supercells of about 200 sites, with their atoms at rest after relaxations by a learned potential and then PBEsol. The cells' scatter leaves a value unsure by several per cent or more, in all the methods alike, so close members' order is unsure. We didn't calculate whether a crystal would hold so much disorder. We compared about 680 of our results with about 3 defects for each 100 sites, in PBEsol, with the dilute limit by another method and program, which they needn't match exactly. In hosts with ample carriers, about 530 defects with no spin gave a median of 0.99 times that limit, with four fifths between 0.78 and 1.22 times, and all between 0.3 and 2.5. Another 70 weak scatterers, whose limit is under 5 µΩ·cm, gave 0.8 to 2.3 times, and 34 that were run with spin 0.2 to 1.9. In semimetals and other hosts with few carriers, 46 gave 0.1 to 3.3 times. That leaves out the cases that we call unresolved and ten whose guests lay in another place, and no larger amount was compared. The functionals share these errors, so their spread is no bound on them. This method narrowly passed its lab check on crystals. r²SCAN (or PBEsol, for three with moments) was off by a factor of 1.32 on average, where our limit for passing is 1.35, against the measured residual resistivities of 21 crystals with 2 to 26% of vacancies or solutes. It gave 0.6 to 1.3 times the measured value, but 3.5 times for one nitride whose perfect crystal is unstable. It put in the right order all ten pairs that differ only in amount, and whose measured values differ by over 20%. None had interstitials or exchanged atoms, and none was of NiAl, TiN, Ru, Mo, Rh or Ir."], "members": [{"member": "2.9 for each 100 of all its sites", "r²SCAN": 9.5, "PBEsol": 9.9, "LDA": 9.8}, {"member": "12.0 for each 100 of all its sites", "r²SCAN": 42.8, "PBEsol": 42.1, "LDA": 41.8}], "agreement": {"margin": 2.0, "all methods": {"on_each_member's_sign": {"agree": 2, "disagree": 0}, "on_each_pair's_order": {"agree": 1, "disagree": 0}}, "PBEsol against r²SCAN": {"on_each_member's_sign": {"agree": 2, "disagree": 0}, "on_each_pair's_order": {"agree": 1, "disagree": 0}, "mean_difference": -0.15, "mean_absolute_difference_as_percent_of_the_mean_size": 2.1, "mean_absolute_difference_in_changes_between_members_as_percent_of_their_mean_size": 3.3}, "LDA against r²SCAN": {"on_each_member's_sign": {"agree": 2, "disagree": 0}, "on_each_pair's_order": {"agree": 1, "disagree": 0}, "mean_difference": -0.35, "mean_absolute_difference_as_percent_of_the_mean_size": 2.5, "mean_absolute_difference_in_changes_between_members_as_percent_of_their_mean_size": 3.9}}}]}